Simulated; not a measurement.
{"formula": "Co2GaAl", "space_group": "P4/mmm", "property": "vacancy", "of": {"defect": "Al vacancy", "ends_as": "Co on Al's site beside a vacancy of Co", "charge": 0}, "method": {"name": "r²SCAN supercell, relaxed in a fixed cell", "program": "dft", "known_error": "In 25 pure metals the vacancy's energy was 0.3 eV from the measured one on average and up to 1.1 eV off; no alloy or metallic compound was checked, and of magnetic compounds only two oxides, whose O vacancies were 0.3 and 0.9 eV too high."}, "notes": ["It is in an antiferromagnetic supercell of 64 atoms that repeats every 9.9 Å.", "In the compound the chemical potential of Al is at most its element's, and wherever it is lower, the vacancy costs less by as much.", "The remaining notes are on the crystal's structure and ground state.", "r²SCAN puts the magnetic metals Cr, Fe and Co too low in energy beside many of their compounds, so one that has been made can seem unstable, most of all where that element is among its competing phases.", "r²SCAN can give a metal moments that are too large, or that the real one lacks, and can choose the wrong order."], "caution": "Some of these results are doubtful; see the notes after them.", "structure": {"cell": {"a": 3.973, "c": 2.919}, "sites": [["Co", "2e", 0, 0.5, 0.5], ["Ga", "1a", 0, 0, 0], ["Al", "1c", 0.5, 0.5, 0]], "relaxed_in": "r²SCAN", "starting_structure": "a calculated one from the Alexandria database"}, "values": {"formation_energy_with_its_atom_put_in_its_element_eV": 2.36, "the_same_with_no_atom_moved_eV": 3.01, "element_as": "fcc Al (space group Fm-3m)", "change_of_net_moment_muB": 1.5}, "ground_state": {"method": "r²SCAN", "program": "dft", "energy_above_hull_meV_per_atom": 2, "magnetic_order": "antiferromagnetic"}, "notes_on_the_results": {"notes": ["The energy with no atom moved is rough, since it adds the gain by relaxing as found on the relaxation's coarser k-points.", "Relaxing moves the nearest atoms: 8 Co by between 2.41 Å inwards and 0.02 Å outwards; 4 Ga by 0.04 Å inwards on average; 2 Al by 0.04 Å inwards on average. One Co atom moves into the empty site and leaves its own, so the defect is an antisite beside a vacancy of Co. The distances that shorten by 0.4 Å or more, to under 3.6 Å, are 1 Co–Co from 2.92 to 2.44 Å, 3 Co–Co from 4.03 to 2.48 Å, 1 Co–Co from 4.93 to 2.51 Å, 2 Co–Ga from 4.68 to 2.83 Å and 1 Al–Co from 4.81 to 2.95 Å.", "The final run's finer k-points raised the vacancy's energy by 0.14 eV, which is included. A learned potential (PET-OMat) gave DFT its first guess. It also pushed the atoms around this vacancy to look for other minima, and the lowest that it reached in that way led DFT to the form that counts. Such a search can miss a still lower one. Also relaxed: the same site from its first guess, 0.56 eV higher (its largest move is Ga's 0.07 Å). That comparison is only on the relaxation's coarser k-points."]}, "run_times": {"this_property": ["The learned potential PET-OMat, relaxations of a supercell with a vacancy (63 atoms, 1 defect position): 31 s on 16 vCPUs (Intel Xeon).", "r²SCAN relaxation in a fixed cell, 3 runs (3×3×3 k-mesh, spin-polarised, 4 steps): from 1.8 min to 4.1 min (both of those: 63 atoms) on 16 vCPUs (Intel Xeon), summing to 9.2 min.", "r²SCAN single point, 2 runs (4 atoms, spin-polarised): 11 s (432 k-points) and 42 s (3,072 k-points) on 4 vCPUs (Intel Xeon).", "r²SCAN single point, 2 runs (63 atoms, spin-polarised): 2.4 min (3×3×3 k-mesh) and 20 min (192 k-points) on 16 vCPUs (Intel Xeon).", "Together these used 8.8 vCPU-hours.", "Its runs, timed or not, include those on the perfect crystal, but not any shared ones behind its element's energy."]}}